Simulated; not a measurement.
{"formula": "YPaGe2O8", "space_group": "I-4m2", "property": "relaxed structure and formation energy", "method": {"name": "r²SCAN", "program": "dft", "known_error": "On compounds of Pa to Cm in our tests, with or without rVV10, it missed over 50 measured formation enthalpies by 0.07 to 0.08 eV per atom and 147 volumes by 2.2% on average. Its competing phases and elements may have used any of our builds. Put on one zero, their energies agreed within 0.13 meV per atom in nine of ten, but about one magnetic run in fifty ended in another state."}, "notes": ["A learned potential took the relaxation's first steps, and DFT finished it. No distortion of lower symmetry was looked for, except any that an order of spins or orbitals brings, so the crystal may be unstable against one.", "The values with spin–orbit coupling rest on a further run, with no atom moved. All the others leave it out. With Pa to Cm we haven't tested the coupling's effect on the formation energy against measurement, and it can differ much between functionals and between programs.", "The hull is built from a list of measured and predicted phases of these elements, in the same method. Most of those were relaxed by a learned potential and then loosely by DFT, which in a few left the potential's cell as it was.", "In our tests the cohesive energies of 22 transition metals missed by 0.4 eV per atom on average, and a compound carries its elements' errors in proportion.", "In our tests the cohesive energies of Th to Cm missed by up to 1 eV per atom.", "A label such as Ge1 counts that element's sites, in the structure's order.", "Our list of phases has no other structure of this formula, so none was compared.", "Few compounds of Pa have been made, so a missing competing phase is likelier than usual.", "Protactinium has no stable isotope, so this crystal is radioactive.", "Where empty 5f levels set the gap, that in r²SCAN can be far narrower than a hybrid functional's, and we haven't tested it against measurement.", "With spin–orbit coupling a gap in r²SCAN is usually too narrow, so it needn't be nearer the real one than the gap without."], "values": {"formation_energy_eV_per_atom": -2.896, "energy_above_hull_meV_per_atom": 23, "cohesive_energy_eV_per_atom": 6.31, "band_gap_eV": 3.58, "gap_is_direct": false, "least_direct_gap_eV": 3.6, "density_g_per_cm3": 6.23, "volume_Å3_per_atom": 13.18, "magnetic_order": "none", "formation_energy_with_spin_orbit_eV_per_atom": -2.904, "band_gap_with_spin_orbit_eV": 3.25, "least_direct_gap_with_spin_orbit_eV": 3.3, "dimensions_of_bonding": 3, "is_polar": false, "nearest_neighbours_Å": {"Ge–O": 1.75, "Pa–O": 2.24, "Y–O": 2.27}, "neighbours": {"Y": "8 O (4 at 2.27 and 4 at 2.45 Å)", "Pa": "8 O (4 at 2.24 and 4 at 2.38 Å)", "Ge1": "4 O at 1.75 Å [GeO₄ tetrahedron, angles 98 to 116°]", "Ge2": "4 O at 1.75 Å [GeO₄ tetrahedron, angles 94 to 118°]", "O1": "1 Ge at 1.75 Å, 1 Pa at 2.24 Å and 1 Y at 2.45 Å", "O2": "1 Ge at 1.75 Å, 1 Y at 2.27 Å and 1 Pa at 2.38 Å"}, "shortest_distances_of_other_pairs_Å": {"Y–Ge": 3.21, "Pa–Ge": 3.21, "Y–Pa": 3.86, "Ge–Ge": 3.86}, "lowest_mixture_of_other_formulas": [{"formula": "GeO2", "space_group": "P4_2/mnm", "share_of_atoms": 0.5, "formation_energy_eV_per_atom": -1.818, "structure_is_from": "the Materials Project"}, {"formula": "YPaO4", "space_group": "I4_1/amd", "share_of_atoms": 0.5, "formation_energy_eV_per_atom": -4.019, "structure_is_from": "the Materials Project"}], "energy_above_that_mixture_meV_per_atom": 23}, "structure": {"cell": {"a": 7.022, "c": 6.416}, "sites": [["Y", "2a", 0, 0, 0], ["Pa", "2c", 0, 0.5, 0.25], ["Ge", "2b", 0, 0, 0.5], ["Ge", "2d", 0, 0.5, 0.75], ["O", "8i", 0.1881, 0, 0.6792], ["O", "8i", 0.3183, 0, 0.0632]], "relaxed_in": "r²SCAN", "before_relaxation": {"source": "a calculated one from the Alexandria database", "space_group": "I-4m2", "cell": {"a": 7.084, "c": 6.474}, "sites": [["Y", "2a", 0, 0, 0], ["Pa", "2c", 0, 0.5, 0.25], ["Ge", "2b", 0, 0, 0.5], ["Ge", "2d", 0, 0.5, 0.75], ["O", "8i", 0.1884, 0, 0.6801], ["O", "8i", 0.319, 0, 0.0614]]}}, "notes_on_the_results": {"notes": ["Through its 8 O, Y shares edges with 4 Pa and 2 Ge, and corners with 4 Ge. Through its 8 O, Pa shares edges with 4 Y and 2 Ge, and corners with 4 Ge. Through its 4 O, Ge1 shares edges with 2 Y, and corners with 4 Pa. Through its 4 O, Ge2 shares edges with 2 Pa, and corners with 4 Y.", "The formation energy is relative to hcp Y (ferromagnetic in r²SCAN, unlike the real metal; the moments lower that metal by about 40 meV per Y atom), tetragonal Pa, diamond Ge and O₂ molecules.", "No moments survive from a start with parallel spins.", "The band gap is indirect, from the zone-boundary point k = (0.5, 0, 0.5) to the zone-boundary point k = (0.5, 0.5, 0.5). The least direct gap lies at the zone-boundary point k = (0.5, 0, 0.5). Here k is in the reciprocal axes of the conventional cell."]}, "run_times": {"relaxation_and_ground_state": ["The learned potential PET-MAD, first guess at the structure, which DFT may not use (12 atoms): 15 s on 4 vCPUs (AMD EPYC).", "r²SCAN single point, 3 runs (12 atoms): from 10 s (32 k-points) to 21 s (256 k-points) on 4 vCPUs (Intel Xeon), summing to 43 s.", "r²SCAN relaxation (12 atoms, 4×4×4 k-mesh, 6 steps): 23 s on 4 vCPUs (Intel Xeon).", "r²SCAN single point with band energies, 2 runs (12 atoms, 4×4×4 k-mesh): 17 s (bands at 60 k-points) and 17 s (bands at 45 k-points) on 4 vCPUs (Intel Xeon).", "r²SCAN+SOC single point with band energies (12 atoms, 32 k-points, bands at 10 k-points): 27 s on 4 vCPUs (Intel Xeon).", "r²SCAN+SOC single point with band energies (12 atoms, 32 k-points, with a search for the band edges over many further k-points): 18 s on 16 vCPUs (Intel Xeon).", "Together these used 14 vCPU-minutes."]}}